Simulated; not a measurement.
{"material": "amorphous Sc₀.₇Hf₀.₃O₁.₆₅ on GaN", "family": "amorphous insulators on GaN and silicon carbide", "design": {"channel": "GaN", "host": "Sc", "guest": "Hf", "share": 0.3, "nitrogen": 0}, "what": "one periodic stack of amorphous Sc₀.₇Hf₀.₃O₁.₆₅ and GaN(0001), with two interfaces", "formula": "Ga120Hf12Sc28H18N120O75", "method": "Quenched from the melt with the learned potential PET-MAD, and partly relaxed in r²SCAN with the channel's inner planes held. The barriers use this stack's line-up, HSE06 edges for the channel, and dielectric-dependent PBE0 edges for the vibrating glass. The channel is two mirrored halves, whose backs are capped with hydrogen and face each other across a gap.", "check_against_measurements": {"summary": "Barriers for holes were compared with 18 photoemission values from three groups, mostly of simple oxides on GaN. A change of insulator within one group's values was 0.63 eV off, against 1.03 eV for predicting no change, but among the metal oxides alone it was hardly better than predicting no change. Barriers for electrons failed the same check (1.6 eV off, no better than no change), and oxynitrides, the interface's own dipole and the other properties are unchecked.", "properties": {"barrier for holes": {"bar": "missed, with an error in a change of 0.63 eV, where 0.5 was allowed and predicting no change gives 1.03", "least_change_taken_as_resolved": "0.65 eV"}}, "failed": {"barrier for electrons": "an error in a change of 1.63 eV, against a bar of 0.50 and 1.60 for predicting no change"}}, "known_limit": "Against 12 measured cases on GaN and SiC, ten of this method's conduction edges were within about 0.8 eV, as often high as low. MgO's was about 3 eV too low, and that of an oxide of Al and Ti 1.5 eV too high. So a change in the barrier for electrons between insulators was no better than predicting none.", "caveats": ["By our own rule, a cell is partly crystallised if its cations' strongest Bragg peak is over half a perfect crystal's. Glassy ones have 0.15 to 0.4 of it, and some lie between.", "The hybrid's gaps of these glasses can miss those of real films by about 2 eV either way. Silica's is 9.9 eV against a measured 8.9 (Afanas'ev and Stesmans, 2000), and MgO's barriers on GaN are 2.3 eV for holes and 0.1 for electrons, against a measured 1.2 and 2.8 (Supardan and colleagues, 2019)."], "quench_ps": 13.8, "partly_crystallised": false, "strongest_bragg_peak_of_the_cations": 0.412, "barriers_ev": {"electrons": 1.992, "holes": 0.818}, "r2scan_gap_at_one_k_point_ev": 2.029, "largest_force_left_ev_angstrom": 0.085, "structure_from_learned_potential": {"lattice_angstrom": [[9.567, 5.524, 0.0], [-9.567, 5.524, 0.0], [0.0, 0.0, 44.459]], "sites_fractional": [["Ga", 0.0027, 0.5013, 0.6313], ["Ga", 0.1714, 0.8319, 0.632], ["Ga", 0.0055, 0.0013, 0.6312], ["Ga", 0.1688, 0.3327, 0.631], ["Ga", 0.3403, 0.666, 0.6325], ["Ga", 0.3347, 0.1627, 0.6328], ["Ga", 0.5012, 0.4956, 0.6315], ["Ga", 0.6704, 0.8322, 0.6304], ["Ga", 0.5035, 0.9965, 0.6318], ["Ga", 0.6673, 0.332, 0.6305], ["Ga", 0.8352, 0.6664, 0.6286], ["Ga", 0.8366, 0.1663, 0.63], ["N", 0.172, 0.665, 0.6174], ["N", 0.3373, 0.9988, 0.6172], ["N", 0.1715, 0.1675, 0.6172], ["N", 0.3359, 0.4994, 0.617], ["N", 0.5028, 0.8313, 0.6169], ["N", 0.4997, 0.3289, 0.6168], ["N", 0.6654, 0.6631, 0.6161], ["N", 0.8373, 0.9996, 0.6165], ["N", 0.6676, 0.1649, 0.6167], ["N", 0.8354, 0.4977, 0.6164], ["N", 0.006, 0.834, 0.6166], ["N", 0.0032, 0.3351, 0.6165], ["Ga", 0.1677, 0.6666, 0.5732], ["Ga", 0.3339, 0.0001, 0.5732], ["Ga", 0.1678, 0.1669, 0.573], ["Ga", 0.3337, 0.5003, 0.573], ["Ga", 0.4999, 0.8329, 0.5729], ["Ga", 0.4995, 0.3325, 0.5729], ["Ga", 0.6657, 0.6658, 0.5724], ["Ga", 0.834, 0.9999, 0.5726], ["Ga", 0.6664, 0.1662, 0.5728], ["Ga", 0.8337, 0.4992, 0.5724], ["Ga", 0.0016, 0.834, 0.5727], ["Ga", 0.0007, 0.3339, 0.5727], ["N", 0.0, 0.5, 0.5583], ["N", 0.1667, 0.8333, 0.5583], ["N", 0.0, 0.0, 0.5583], ["N", 0.1667, 0.3333, 0.5583], ["N", 0.3333, 0.6667, 0.5583], ["N", 0.3333, 0.1667, 0.5583], ["N", 0.5, 0.5, 0.5583], ["N", 0.6667, 0.8333, 0.5583], ["N", 0.5, 0.0, 0.5583], ["N", 0.6667, 0.3333, 0.5583], ["N", 0.8333, 0.6667, 0.5583], ["N", 0.8333, 0.1667, 0.5583], ["Ga", 0.0, 0.5, 0.5143], ["Ga", 0.1667, 0.8333, 0.5143], ["Ga", 0.0, 0.0, 0.5143], ["Ga", 0.1667, 0.3333, 0.5143], ["Ga", 0.3333, 0.6667, 0.5143], ["Ga", 0.3333, 0.1667, 0.5143], ["Ga", 0.5, 0.5, 0.5143], ["Ga", 0.6667, 0.8333, 0.5143], ["Ga", 0.5, 0.0, 0.5143], ["Ga", 0.6667, 0.3333, 0.5143], ["Ga", 0.8333, 0.6667, 0.5143], ["Ga", 0.8333, 0.1667, 0.5143], ["N", 0.1667, 0.6667, 0.4999], ["N", 0.3333, 1.0, 0.4999], ["N", 0.1667, 0.1667, 0.4999], ["N", 0.3333, 0.5, 0.4999], ["N", 0.5, 0.8333, 0.4999], ["N", 0.5, 0.3333, 0.4999], ["N", 0.6667, 0.6667, 0.4999], ["N", 0.8333, 1.0, 0.4999], ["N", 0.6667, 0.1667, 0.4999], ["N", 0.8333, 0.5, 0.4999], ["N", 0.0, 0.8333, 0.4999], ["N", 1.0, 0.3333, 0.4999], ["Ga", 0.1667, 0.6667, 0.4558], ["Ga", 0.3333, 1.0, 0.4558], ["Ga", 0.1667, 0.1667, 0.4558], ["Ga", 0.3333, 0.5, 0.4558], ["Ga", 0.5, 0.8333, 0.4558], ["Ga", 0.5, 0.3333, 0.4558], ["Ga", 0.6667, 0.6667, 0.4558], ["Ga", 0.8333, 1.0, 0.4558], ["Ga", 0.6667, 0.1667, 0.4558], ["Ga", 0.8333, 0.5, 0.4558], ["Ga", 0.0, 0.8333, 0.4558], ["Ga", 1.0, 0.3333, 0.4558], ["N", 0.0, 0.5, 0.4414], ["N", 0.1667, 0.8333, 0.4414], ["N", 0.0, 0.0, 0.4414], ["N", 0.1667, 0.3333, 0.4414], ["N", 0.3333, 0.6667, 0.4414], ["N", 0.3333, 0.1667, 0.4414], ["N", 0.5, 0.5, 0.4414], ["N", 0.6667, 0.8333, 0.4414], ["N", 0.5, 0.0, 0.4414], ["N", 0.6667, 0.3333, 0.4414], ["N", 0.8333, 0.6667, 0.4414], ["N", 0.8333, 0.1667, 0.4414], ["Ga", 0.0, 0.5, 0.3974], ["Ga", 0.1667, 0.8333, 0.3974], ["Ga", 0.0, 0.0, 0.3974], ["Ga", 0.1667, 0.3333, 0.3974], ["Ga", 0.3333, 0.6667, 0.3974], ["Ga", 0.3333, 0.1667, 0.3974], ["Ga", 0.5, 0.5, 0.3974], ["Ga", 0.6667, 0.8333, 0.3974], ["Ga", 0.5, 0.0, 0.3974], ["Ga", 0.6667, 0.3333, 0.3974], ["Ga", 0.8333, 0.6667, 0.3974], ["Ga", 0.8333, 0.1667, 0.3974], ["N", 0.1667, 0.6667, 0.383], ["N", 0.3333, 1.0, 0.383], ["N", 0.1667, 0.1667, 0.383], ["N", 0.3333, 0.5, 0.383], ["N", 0.5, 0.8333, 0.383], ["N", 0.5, 0.3333, 0.383], ["N", 0.6667, 0.6667, 0.383], ["N", 0.8333, 1.0, 0.383], ["N", 0.6667, 0.1667, 0.383], ["N", 0.8333, 0.5, 0.383], ["N", 0.0, 0.8333, 0.383], ["N", 1.0, 0.3333, 0.383], ["H", 0.3333, 1.0, 0.3601], ["H", 0.1667, 0.1667, 0.3601], ["H", 0.3333, 0.5, 0.3601], ["H", 0.5, 0.8333, 0.3601], ["H", 0.6667, 0.6667, 0.3601], ["H", 0.6667, 0.1667, 0.3601], ["H", 0.8333, 0.5, 0.3601], ["H", 0.0, 0.8333, 0.3601], ["H", 1.0, 0.3333, 0.3601], ["Ga", 0.9996, 0.5005, 0.0081], ["Ga", 0.1685, 0.8377, 0.0009], ["Ga", 0.001, 0.0047, 0.0009], ["Ga", 0.1699, 0.3363, 0.9986], ["Ga", 0.3359, 0.6723, 0.0005], ["Ga", 0.3321, 0.1692, 0.9998], ["Ga", 0.5005, 0.5003, 0.001], ["Ga", 0.6649, 0.8327, 0.9999], ["Ga", 0.5021, 0.0062, 1.0], ["Ga", 0.6646, 0.3331, 0.9995], ["Ga", 0.8344, 0.6716, 0.0019], ["Ga", 0.8322, 0.1648, 0.9972], ["N", 0.1667, 0.669, 0.0147], ["N", 0.3336, 0.0028, 0.0147], ["N", 0.1672, 0.1701, 0.0151], ["N", 0.3342, 0.5043, 0.0141], ["N", 0.5009, 0.8389, 0.0148], ["N", 0.5, 0.3339, 0.0149], ["N", 0.667, 0.6683, 0.0154], ["N", 0.832, 0.001, 0.0139], ["N", 0.6704, 0.1706, 0.0138], ["N", 0.8321, 0.501, 0.0146], ["N", 0.0021, 0.8366, 0.0151], ["N", 0.9988, 0.3321, 0.0135], ["Ga", 0.1687, 0.6688, 0.0595], ["Ga", 0.3341, 0.0012, 0.0584], ["Ga", 0.1673, 0.1671, 0.0584], ["Ga", 0.3334, 0.5002, 0.0581], ["Ga", 0.5008, 0.8346, 0.0584], ["Ga", 0.4997, 0.3331, 0.0585], ["Ga", 0.6662, 0.6672, 0.0588], ["Ga", 0.8329, 1.0, 0.058], ["Ga", 0.6675, 0.167, 0.0579], ["Ga", 0.8311, 0.4997, 0.0594], ["Ga", 0.0006, 0.8343, 0.0588], ["Ga", 0.9997, 0.3304, 0.0586], ["N", 0.0, 0.5, 0.0728], ["N", 0.1667, 0.8333, 0.0728], ["N", 0.0, 0.0, 0.0728], ["N", 0.1667, 0.3333, 0.0728], ["N", 0.3333, 0.6667, 0.0728], ["N", 0.3333, 0.1667, 0.0728], ["N", 0.5, 0.5, 0.0728], ["N", 0.6667, 0.8333, 0.0728], ["N", 0.5, 0.0, 0.0728], ["N", 0.6667, 0.3333, 0.0728], ["N", 0.8333, 0.6667, 0.0728], ["N", 0.8333, 0.1667, 0.0728], ["Ga", 0.0, 0.5, 0.1168], ["Ga", 0.1667, 0.8333, 0.1168], ["Ga", 0.0, 0.0, 0.1168], ["Ga", 0.1667, 0.3333, 0.1168], ["Ga", 0.3333, 0.6667, 0.1168], ["Ga", 0.3333, 0.1667, 0.1168], ["Ga", 0.5, 0.5, 0.1168], ["Ga", 0.6667, 0.8333, 0.1168], ["Ga", 0.5, 0.0, 0.1168], ["Ga", 0.6667, 0.3333, 0.1168], ["Ga", 0.8333, 0.6667, 0.1168], ["Ga", 0.8333, 0.1667, 0.1168], ["N", 0.1667, 0.6667, 0.1312], ["N", 0.3333, 1.0, 0.1312], ["N", 0.1667, 0.1667, 0.1312], ["N", 0.3333, 0.5, 0.1312], ["N", 0.5, 0.8333, 0.1312], ["N", 0.5, 0.3333, 0.1312], ["N", 0.6667, 0.6667, 0.1312], ["N", 0.8333, 1.0, 0.1312], ["N", 0.6667, 0.1667, 0.1312], ["N", 0.8333, 0.5, 0.1312], ["N", 0.0, 0.8333, 0.1312], ["N", 1.0, 0.3333, 0.1312], ["Ga", 0.1667, 0.6667, 0.1753], ["Ga", 0.3333, 1.0, 0.1753], ["Ga", 0.1667, 0.1667, 0.1753], ["Ga", 0.3333, 0.5, 0.1753], ["Ga", 0.5, 0.8333, 0.1753], ["Ga", 0.5, 0.3333, 0.1753], ["Ga", 0.6667, 0.6667, 0.1753], ["Ga", 0.8333, 1.0, 0.1753], ["Ga", 0.6667, 0.1667, 0.1753], ["Ga", 0.8333, 0.5, 0.1753], ["Ga", 0.0, 0.8333, 0.1753], ["Ga", 1.0, 0.3333, 0.1753], ["N", 0.0, 0.5, 0.1896], ["N", 0.1667, 0.8333, 0.1896], ["N", 0.0, 0.0, 0.1896], ["N", 0.1667, 0.3333, 0.1896], ["N", 0.3333, 0.6667, 0.1896], ["N", 0.3333, 0.1667, 0.1896], ["N", 0.5, 0.5, 0.1896], ["N", 0.6667, 0.8333, 0.1896], ["N", 0.5, 0.0, 0.1896], ["N", 0.6667, 0.3333, 0.1896], ["N", 0.8333, 0.6667, 0.1896], ["N", 0.8333, 0.1667, 0.1896], ["Ga", 0.0, 0.5, 0.2337], ["Ga", 0.1667, 0.8333, 0.2337], ["Ga", 0.0, 0.0, 0.2337], ["Ga", 0.1667, 0.3333, 0.2337], ["Ga", 0.3333, 0.6667, 0.2337], ["Ga", 0.3333, 0.1667, 0.2337], ["Ga", 0.5, 0.5, 0.2337], ["Ga", 0.6667, 0.8333, 0.2337], ["Ga", 0.5, 0.0, 0.2337], ["Ga", 0.6667, 0.3333, 0.2337], ["Ga", 0.8333, 0.6667, 0.2337], ["Ga", 0.8333, 0.1667, 0.2337], ["N", 0.1667, 0.6667, 0.2481], ["N", 0.3333, 1.0, 0.2481], ["N", 0.1667, 0.1667, 0.2481], ["N", 0.3333, 0.5, 0.2481], ["N", 0.5, 0.8333, 0.2481], ["N", 0.5, 0.3333, 0.2481], ["N", 0.6667, 0.6667, 0.2481], ["N", 0.8333, 1.0, 0.2481], ["N", 0.6667, 0.1667, 0.2481], ["N", 0.8333, 0.5, 0.2481], ["N", 0.0, 0.8333, 0.2481], ["N", 1.0, 0.3333, 0.2481], ["H", 0.3333, 1.0, 0.271], ["H", 0.1667, 0.1667, 0.271], ["H", 0.3333, 0.5, 0.271], ["H", 0.5, 0.8333, 0.271], ["H", 0.6667, 0.6667, 0.271], ["H", 0.6667, 0.1667, 0.271], ["H", 0.8333, 0.5, 0.271], ["H", 0.0, 0.8333, 0.271], ["H", 1.0, 0.3333, 0.271], ["O", 0.6146, 0.3774, 0.9011], ["Sc", 0.7731, 0.743, 0.8798], ["Sc", 0.1449, 0.1181, 0.7073], ["O", 0.2181, 0.7382, 0.902], ["Sc", 0.4897, 0.3104, 0.7007], ["O", 0.8214, 0.9221, 0.901], ["O", 0.6607, 0.3468, 0.9581], ["O", 0.3868, 0.834, 0.7259], ["O", 0.8368, 0.3559, 0.7196], ["O", 0.9214, 0.4545, 0.8921], ["O", 0.1215, 0.7785, 0.7887], ["O", 0.6663, 0.946, 0.7825], ["O", 0.8601, 0.7939, 0.7779], ["O", 0.7468, 0.0408, 0.8422], ["O", 0.3314, 0.1421, 0.6751], ["Sc", 0.2556, 0.0657, 0.8746], ["O", 0.2031, 0.8254, 0.6727], ["O", 0.0041, 0.21, 0.7287], ["Sc", 0.8891, 0.283, 0.9184], ["O", 0.1738, 0.4906, 0.7231], ["O", 0.2927, 0.6101, 0.7893], ["O", 0.9194, 0.7095, 0.9001], ["O", 0.7214, 0.1334, 0.9], ["Sc", 0.488, 0.2001, 0.9315], ["Sc", 0.1817, 0.6646, 0.6976], ["O", 0.6786, 0.0228, 0.7246], ["O", 0.172, 0.0409, 0.7926], ["Sc", 0.7857, 0.6577, 0.8127], ["Hf", 0.3883, 0.5232, 0.8066], ["Hf", 0.4626, 0.4494, 0.8785], ["O", 0.9796, 0.9688, 0.7308], ["O", 0.209, 0.9878, 0.7279], ["Hf", 0.6279, 0.8533, 0.8222], ["O", 0.8327, 0.6682, 0.6695], ["O", 0.5854, 0.6387, 0.7914], ["Sc", 0.3736, 0.7136, 0.8723], ["O", 0.1692, 0.834, 0.9585], ["Hf", 0.6824, 0.6363, 0.7497], ["O", 0.033, 0.2414, 0.9009], ["Sc", 0.7937, 0.3889, 0.7627], ["O", 0.3422, 0.6994, 0.9594], ["Hf", 0.7545, 0.4262, 0.8657], ["O", 0.0119, 0.0019, 0.9597], ["O", 0.164, 0.8602, 0.8525], ["Sc", 0.9961, 0.3326, 0.6962], ["Sc", 0.8211, 0.519, 0.6969], ["O", 0.8968, 0.5971, 0.8422], ["Sc", 0.0935, 0.3548, 0.7621], ["O", 0.1685, 0.33, 0.9584], ["Sc", 0.5575, 0.0361, 0.7589], ["O", 0.8467, 0.6767, 0.9604], ["O", 0.6635, 0.3353, 0.6729], ["Sc", 0.1517, 0.3944, 0.8679], ["O", 0.4164, 0.0366, 0.9024], ["O", 0.1625, 0.3376, 0.6729], ["O", 0.6809, 0.8303, 0.6718], ["O", 0.4038, 0.1015, 0.8429], ["Hf", 0.3506, 0.8621, 0.9328], ["O", 0.246, 0.345, 0.7859], ["O", 0.1764, 0.5805, 0.8554], ["O", 0.516, 0.1502, 0.7226], ["Sc", 0.3459, 0.9848, 0.6995], ["Sc", 0.7043, 0.9716, 0.9281], ["O", 0.4788, 0.8841, 0.8456], ["Hf", 0.0402, 0.8372, 0.7526], ["O", 0.6095, 0.618, 0.9064], ["O", 0.9556, 0.3914, 0.7834], ["O", 0.5198, 0.9912, 0.6737], ["O", 0.8722, 0.6952, 0.7256], ["Sc", 0.4712, 0.6463, 0.9358], ["O", 0.9589, 0.145, 0.7866], ["Sc", 0.838, 0.2115, 0.8104], ["O", 0.4821, 0.6557, 0.8442], ["Sc", 0.1754, 0.1897, 0.9331], ["O", 0.7121, 0.2629, 0.8432], ["O", 0.7192, 0.8204, 0.7286], ["O", 0.0119, 0.0009, 0.6726], ["O", 0.486, 0.6236, 0.727], ["Sc", 0.6834, 0.5239, 0.9376], ["Hf", 0.0654, 0.6698, 0.8706], ["Sc", 0.567, 0.0767, 0.8627], ["O", 0.4983, 0.8259, 0.9109], ["O", 0.0064, 0.5157, 0.6742], ["Hf", 0.3359, 0.4767, 0.7003], ["O", 0.0969, 0.083, 0.8537], ["Hf", 0.0129, 0.8447, 0.9367], ["O", 0.4939, 0.0269, 0.9586], ["Sc", 0.8442, 0.0158, 0.7509], ["O", 0.5198, 0.5152, 0.9597], ["O", 0.7393, 0.5197, 0.7805], ["Sc", 0.2571, 0.7376, 0.7651], ["Sc", 0.1264, 0.1752, 0.8119], ["O", 0.1026, 0.6981, 0.7342], ["O", 0.6406, 0.5227, 0.8519], ["O", 0.6848, 0.2049, 0.7811], ["Sc", 0.9234, 0.0797, 0.8674], ["O", 0.0072, 0.2627, 0.8404], ["O", 0.6457, 0.4648, 0.7247], ["Sc", 0.678, 0.1693, 0.6951], ["O", 0.8251, 0.1536, 0.9558], ["O", 0.3599, 0.6624, 0.6758], ["Hf", 0.5526, 0.8187, 0.7057], ["O", 0.393, 0.9274, 0.7851], ["O", 0.3431, 0.5291, 0.8974], ["Hf", 0.2639, 0.9526, 0.8125], ["O", 0.3334, 0.1793, 0.9585], ["O", 0.3189, 0.3079, 0.7206], ["O", 0.1355, 0.9997, 0.911], ["O", 0.311, 0.3838, 0.8447], ["O", 0.7825, 0.8194, 0.8392], ["O", 0.8414, 0.1884, 0.671], ["Sc", 0.8553, 0.835, 0.694], ["O", 0.4736, 0.4599, 0.6724], ["O", 0.6423, 0.8181, 0.9589], ["O", 0.3427, 0.262, 0.8998]]}, "structure_after_r2scan": {"lattice_angstrom": [[9.567, 5.524, 0.0], [-9.567, 5.524, 0.0], [0.0, 0.0, 44.459]], "sites_fractional": [["Ga", 0.9999, 0.5004, 0.6311], ["Ga", 0.1692, 0.8312, 0.6314], ["Ga", 0.0031, 0.0007, 0.6316], ["Ga", 0.1654, 0.3318, 0.6308], ["Ga", 0.3373, 0.6652, 0.6321], ["Ga", 0.3325, 0.162, 0.6324], ["Ga", 0.4982, 0.4947, 0.6313], ["Ga", 0.6674, 0.8314, 0.6301], ["Ga", 0.5004, 0.9955, 0.6317], ["Ga", 0.6648, 0.3317, 0.6304], ["Ga", 0.8329, 0.6661, 0.6285], ["Ga", 0.8336, 0.1657, 0.63], ["N", 0.1695, 0.6641, 0.6172], ["N", 0.3351, 0.9981, 0.6169], ["N", 0.1688, 0.1667, 0.6172], ["N", 0.3332, 0.4985, 0.6169], ["N", 0.5002, 0.8307, 0.6167], ["N", 0.4975, 0.3287, 0.6165], ["N", 0.663, 0.6625, 0.6161], ["N", 0.8353, 0.9991, 0.6166], ["N", 0.6649, 0.1643, 0.6167], ["N", 0.8331, 0.4976, 0.6163], ["N", 0.0038, 0.8339, 0.6166], ["N", 0.0002, 0.3342, 0.6164], ["Ga", 0.1674, 0.6664, 0.5732], ["Ga", 0.3339, 0.0001, 0.5732], ["Ga", 0.1673, 0.1668, 0.5732], ["Ga", 0.3334, 0.5002, 0.5731], ["Ga", 0.4996, 0.833, 0.5729], ["Ga", 0.4992, 0.3325, 0.5729], ["Ga", 0.6654, 0.6658, 0.5725], ["Ga", 0.8339, 0.0, 0.5728], ["Ga", 0.666, 0.1661, 0.5729], ["Ga", 0.8334, 0.4993, 0.5725], ["Ga", 0.0013, 0.8341, 0.5728], ["Ga", 0.0003, 0.3339, 0.5728], ["N", 0.0, 0.5, 0.5583], ["N", 0.1667, 0.8333, 0.5583], ["N", 0.0, 0.0, 0.5583], ["N", 0.1667, 0.3333, 0.5583], ["N", 0.3333, 0.6667, 0.5583], ["N", 0.3333, 0.1667, 0.5583], ["N", 0.5, 0.5, 0.5583], ["N", 0.6667, 0.8333, 0.5583], ["N", 0.5, 0.0, 0.5583], ["N", 0.6667, 0.3333, 0.5583], ["N", 0.8333, 0.6667, 0.5583], ["N", 0.8333, 0.1667, 0.5583], ["Ga", 0.0, 0.5, 0.5143], ["Ga", 0.1667, 0.8333, 0.5143], ["Ga", 0.0, 0.0, 0.5143], ["Ga", 0.1667, 0.3333, 0.5143], ["Ga", 0.3333, 0.6667, 0.5143], ["Ga", 0.3333, 0.1667, 0.5143], ["Ga", 0.5, 0.5, 0.5143], ["Ga", 0.6667, 0.8333, 0.5143], ["Ga", 0.5, 0.0, 0.5143], ["Ga", 0.6667, 0.3333, 0.5143], ["Ga", 0.8333, 0.6667, 0.5143], ["Ga", 0.8333, 0.1667, 0.5143], ["N", 0.1667, 0.6667, 0.4999], ["N", 0.3333, 1.0, 0.4999], ["N", 0.1667, 0.1667, 0.4999], ["N", 0.3333, 0.5, 0.4999], ["N", 0.5, 0.8333, 0.4999], ["N", 0.5, 0.3333, 0.4999], ["N", 0.6667, 0.6667, 0.4999], ["N", 0.8333, 1.0, 0.4999], ["N", 0.6667, 0.1667, 0.4999], ["N", 0.8333, 0.5, 0.4999], ["N", 0.0, 0.8333, 0.4999], ["N", 1.0, 0.3333, 0.4999], ["Ga", 0.1667, 0.6667, 0.4558], ["Ga", 0.3333, 1.0, 0.4558], ["Ga", 0.1667, 0.1667, 0.4558], ["Ga", 0.3333, 0.5, 0.4558], ["Ga", 0.5, 0.8333, 0.4558], ["Ga", 0.5, 0.3333, 0.4558], ["Ga", 0.6667, 0.6667, 0.4558], ["Ga", 0.8333, 1.0, 0.4558], ["Ga", 0.6667, 0.1667, 0.4558], ["Ga", 0.8333, 0.5, 0.4558], ["Ga", 0.0, 0.8333, 0.4558], ["Ga", 1.0, 0.3333, 0.4558], ["N", 0.0, 0.5, 0.4414], ["N", 0.1667, 0.8333, 0.4414], ["N", 0.0, 0.0, 0.4414], ["N", 0.1667, 0.3333, 0.4414], ["N", 0.3333, 0.6667, 0.4414], ["N", 0.3333, 0.1667, 0.4414], ["N", 0.5, 0.5, 0.4414], ["N", 0.6667, 0.8333, 0.4414], ["N", 0.5, 0.0, 0.4414], ["N", 0.6667, 0.3333, 0.4414], ["N", 0.8333, 0.6667, 0.4414], ["N", 0.8333, 0.1667, 0.4414], ["Ga", 0.0, 0.5, 0.3974], ["Ga", 0.1667, 0.8333, 0.3974], ["Ga", 0.0, 0.0, 0.3974], ["Ga", 0.1667, 0.3333, 0.3974], ["Ga", 0.3333, 0.6667, 0.3974], ["Ga", 0.3333, 0.1667, 0.3974], ["Ga", 0.5, 0.5, 0.3974], ["Ga", 0.6667, 0.8333, 0.3974], ["Ga", 0.5, 0.0, 0.3974], ["Ga", 0.6667, 0.3333, 0.3974], ["Ga", 0.8333, 0.6667, 0.3974], ["Ga", 0.8333, 0.1667, 0.3974], ["N", 0.1667, 0.6667, 0.383], ["N", 0.3333, 1.0, 0.383], ["N", 0.1667, 0.1667, 0.383], ["N", 0.3333, 0.5, 0.383], ["N", 0.5, 0.8333, 0.383], ["N", 0.5, 0.3333, 0.383], ["N", 0.6667, 0.6667, 0.383], ["N", 0.8333, 1.0, 0.383], ["N", 0.6667, 0.1667, 0.383], ["N", 0.8333, 0.5, 0.383], ["N", 0.0, 0.8333, 0.383], ["N", 1.0, 0.3333, 0.383], ["H", 0.3333, 1.0, 0.3601], ["H", 0.1667, 0.1667, 0.3601], ["H", 0.3333, 0.5, 0.3601], ["H", 0.5, 0.8333, 0.3601], ["H", 0.6667, 0.6667, 0.3601], ["H", 0.6667, 0.1667, 0.3601], ["H", 0.8333, 0.5, 0.3601], ["H", 0.0, 0.8333, 0.3601], ["H", 1.0, 0.3333, 0.3601], ["Ga", 0.9997, 0.5009, 0.0081], ["Ga", 0.1677, 0.8397, 0.004], ["Ga", 0.0002, 0.0015, 0.0012], ["Ga", 0.1687, 0.3343, 0.998], ["Ga", 0.332, 0.6707, 0.9998], ["Ga", 0.3341, 0.1691, 0.999], ["Ga", 0.5006, 0.5017, 0.9993], ["Ga", 0.6621, 0.8318, 0.9983], ["Ga", 0.4997, 0.0033, 0.9995], ["Ga", 0.6667, 0.3348, 0.9974], ["Ga", 0.8335, 0.6707, 0.0018], ["Ga", 0.8298, 0.1646, 0.9969], ["N", 0.166, 0.6688, 0.0156], ["N", 0.3368, 0.0056, 0.0153], ["N", 0.1685, 0.169, 0.0148], ["N", 0.3336, 0.5036, 0.0135], ["N", 0.4985, 0.8367, 0.0144], ["N", 0.5023, 0.336, 0.0136], ["N", 0.6661, 0.6691, 0.0146], ["N", 0.8302, 0.0001, 0.0132], ["N", 0.6674, 0.1702, 0.0132], ["N", 0.8313, 0.5001, 0.0144], ["N", 0.9988, 0.8342, 0.0164], ["N", 0.998, 0.3315, 0.0133], ["Ga", 0.1687, 0.6683, 0.0597], ["Ga", 0.3354, 0.0024, 0.0587], ["Ga", 0.1676, 0.167, 0.0581], ["Ga", 0.3336, 0.5002, 0.0576], ["Ga", 0.5004, 0.8344, 0.058], ["Ga", 0.5002, 0.3336, 0.0576], ["Ga", 0.6658, 0.6674, 0.0582], ["Ga", 0.8322, 0.9996, 0.0575], ["Ga", 0.6668, 0.1672, 0.0574], ["Ga", 0.8305, 0.4994, 0.0591], ["Ga", 0.9994, 0.8338, 0.0594], ["Ga", 0.9997, 0.3301, 0.0584], ["N", 0.0, 0.5, 0.0728], ["N", 0.1667, 0.8333, 0.0728], ["N", 0.0, 0.0, 0.0728], ["N", 0.1667, 0.3333, 0.0728], ["N", 0.3333, 0.6667, 0.0728], ["N", 0.3333, 0.1667, 0.0728], ["N", 0.5, 0.5, 0.0728], ["N", 0.6667, 0.8333, 0.0728], ["N", 0.5, 0.0, 0.0728], ["N", 0.6667, 0.3333, 0.0728], ["N", 0.8333, 0.6667, 0.0728], ["N", 0.8333, 0.1667, 0.0728], ["Ga", 0.0, 0.5, 0.1168], ["Ga", 0.1667, 0.8333, 0.1168], ["Ga", 0.0, 0.0, 0.1168], ["Ga", 0.1667, 0.3333, 0.1168], ["Ga", 0.3333, 0.6667, 0.1168], ["Ga", 0.3333, 0.1667, 0.1168], ["Ga", 0.5, 0.5, 0.1168], ["Ga", 0.6667, 0.8333, 0.1168], ["Ga", 0.5, 0.0, 0.1168], ["Ga", 0.6667, 0.3333, 0.1168], ["Ga", 0.8333, 0.6667, 0.1168], ["Ga", 0.8333, 0.1667, 0.1168], ["N", 0.1667, 0.6667, 0.1312], ["N", 0.3333, 1.0, 0.1312], ["N", 0.1667, 0.1667, 0.1312], ["N", 0.3333, 0.5, 0.1312], ["N", 0.5, 0.8333, 0.1312], ["N", 0.5, 0.3333, 0.1312], ["N", 0.6667, 0.6667, 0.1312], ["N", 0.8333, 1.0, 0.1312], ["N", 0.6667, 0.1667, 0.1312], ["N", 0.8333, 0.5, 0.1312], ["N", 0.0, 0.8333, 0.1312], ["N", 1.0, 0.3333, 0.1312], ["Ga", 0.1667, 0.6667, 0.1753], ["Ga", 0.3333, 1.0, 0.1753], ["Ga", 0.1667, 0.1667, 0.1753], ["Ga", 0.3333, 0.5, 0.1753], ["Ga", 0.5, 0.8333, 0.1753], ["Ga", 0.5, 0.3333, 0.1753], ["Ga", 0.6667, 0.6667, 0.1753], ["Ga", 0.8333, 1.0, 0.1753], ["Ga", 0.6667, 0.1667, 0.1753], ["Ga", 0.8333, 0.5, 0.1753], ["Ga", 0.0, 0.8333, 0.1753], ["Ga", 1.0, 0.3333, 0.1753], ["N", 0.0, 0.5, 0.1896], ["N", 0.1667, 0.8333, 0.1896], ["N", 0.0, 0.0, 0.1896], ["N", 0.1667, 0.3333, 0.1896], ["N", 0.3333, 0.6667, 0.1896], ["N", 0.3333, 0.1667, 0.1896], ["N", 0.5, 0.5, 0.1896], ["N", 0.6667, 0.8333, 0.1896], ["N", 0.5, 0.0, 0.1896], ["N", 0.6667, 0.3333, 0.1896], ["N", 0.8333, 0.6667, 0.1896], ["N", 0.8333, 0.1667, 0.1896], ["Ga", 0.0, 0.5, 0.2337], ["Ga", 0.1667, 0.8333, 0.2337], ["Ga", 0.0, 0.0, 0.2337], ["Ga", 0.1667, 0.3333, 0.2337], ["Ga", 0.3333, 0.6667, 0.2337], ["Ga", 0.3333, 0.1667, 0.2337], ["Ga", 0.5, 0.5, 0.2337], ["Ga", 0.6667, 0.8333, 0.2337], ["Ga", 0.5, 0.0, 0.2337], ["Ga", 0.6667, 0.3333, 0.2337], ["Ga", 0.8333, 0.6667, 0.2337], ["Ga", 0.8333, 0.1667, 0.2337], ["N", 0.1667, 0.6667, 0.2481], ["N", 0.3333, 1.0, 0.2481], ["N", 0.1667, 0.1667, 0.2481], ["N", 0.3333, 0.5, 0.2481], ["N", 0.5, 0.8333, 0.2481], ["N", 0.5, 0.3333, 0.2481], ["N", 0.6667, 0.6667, 0.2481], ["N", 0.8333, 1.0, 0.2481], ["N", 0.6667, 0.1667, 0.2481], ["N", 0.8333, 0.5, 0.2481], ["N", 0.0, 0.8333, 0.2481], ["N", 1.0, 0.3333, 0.2481], ["H", 0.3333, 1.0, 0.271], ["H", 0.1667, 0.1667, 0.271], ["H", 0.3333, 0.5, 0.271], ["H", 0.5, 0.8333, 0.271], ["H", 0.6667, 0.6667, 0.271], ["H", 0.6667, 0.1667, 0.271], ["H", 0.8333, 0.5, 0.271], ["H", 0.0, 0.8333, 0.271], ["H", 1.0, 0.3333, 0.271], ["O", 0.5758, 0.3679, 0.9004], ["Sc", 0.7515, 0.771, 0.8826], ["Sc", 0.13, 0.1163, 0.7089], ["O", 0.1335, 0.7476, 0.9121], ["Sc", 0.4815, 0.308, 0.7001], ["O", 0.7763, 0.9453, 0.8995], ["O", 0.6757, 0.351, 0.9553], ["O", 0.3732, 0.8288, 0.7256], ["O", 0.8267, 0.352, 0.7187], ["O", 0.871, 0.461, 0.8942], ["O", 0.1009, 0.765, 0.7887], ["O", 0.6384, 0.9313, 0.7811], ["O", 0.8368, 0.7866, 0.7778], ["O", 0.7194, 0.0441, 0.8417], ["O", 0.3282, 0.14, 0.6741], ["Sc", 0.2158, 0.0576, 0.874], ["O", 0.1967, 0.8236, 0.672], ["O", 0.9968, 0.2103, 0.7293], ["Sc", 0.8438, 0.2957, 0.9204], ["O", 0.1644, 0.49, 0.7224], ["O", 0.2522, 0.5761, 0.7856], ["O", 0.8745, 0.7076, 0.9019], ["O", 0.6598, 0.1487, 0.905], ["Sc", 0.5009, 0.1887, 0.9298], ["Sc", 0.1748, 0.6635, 0.6973], ["O", 0.6662, 0.0204, 0.7245], ["O", 0.1419, 0.0225, 0.7927], ["Sc", 0.7482, 0.6491, 0.8124], ["Hf", 0.3627, 0.5069, 0.8054], ["Hf", 0.4295, 0.4358, 0.8783], ["O", 0.9642, 0.9658, 0.7316], ["O", 0.193, 0.9826, 0.7277], ["Hf", 0.6007, 0.8573, 0.8219], ["O", 0.827, 0.6677, 0.6692], ["O", 0.5567, 0.6194, 0.789], ["Sc", 0.3528, 0.709, 0.87], ["O", 0.1761, 0.8492, 0.9631], ["Hf", 0.6655, 0.6305, 0.7489], ["O", 0.9802, 0.2584, 0.8989], ["Sc", 0.7632, 0.38, 0.7606], ["O", 0.3218, 0.6878, 0.9587], ["Hf", 0.7114, 0.4204, 0.8636], ["O", 0.0162, 0.9902, 0.961], ["O", 0.1346, 0.8511, 0.8529], ["Sc", 0.9871, 0.3309, 0.6965], ["Sc", 0.8167, 0.5193, 0.6969], ["O", 0.8585, 0.5981, 0.8437], ["Sc", 0.0813, 0.3622, 0.7629], ["O", 0.166, 0.3206, 0.958], ["Sc", 0.5353, 0.0262, 0.7582], ["O", 0.8436, 0.6707, 0.9605], ["O", 0.6574, 0.3352, 0.6724], ["Sc", 0.1244, 0.3961, 0.8693], ["O", 0.3778, 0.021, 0.9029], ["O", 0.1531, 0.336, 0.6724], ["O", 0.6721, 0.8287, 0.6714], ["O", 0.3719, 0.096, 0.843], ["Hf", 0.3222, 0.8528, 0.9331], ["O", 0.2223, 0.3264, 0.7854], ["O", 0.1448, 0.5875, 0.8623], ["O", 0.5048, 0.1468, 0.7221], ["Sc", 0.3334, 0.9828, 0.6993], ["Sc", 0.6644, 0.981, 0.9307], ["O", 0.4481, 0.8853, 0.8452], ["Hf", 0.0227, 0.8327, 0.7532], ["O", 0.5879, 0.6154, 0.9037], ["O", 0.9303, 0.3882, 0.7816], ["O", 0.5116, 0.9877, 0.6736], ["O", 0.8583, 0.6929, 0.7255], ["Sc", 0.4543, 0.6418, 0.9345], ["O", 0.9297, 0.1383, 0.7872], ["Sc", 0.8179, 0.219, 0.8098], ["O", 0.4472, 0.6571, 0.8397], ["Sc", 0.1746, 0.1723, 0.9362], ["O", 0.6852, 0.2595, 0.8426], ["O", 0.7064, 0.818, 0.7281], ["O", 0.0044, 0.9995, 0.673], ["O", 0.4775, 0.6189, 0.7257], ["Sc", 0.6817, 0.5303, 0.9337], ["Hf", 0.021, 0.6666, 0.8733], ["Sc", 0.5313, 0.0759, 0.8622], ["O", 0.4613, 0.8142, 0.9093], ["O", 0.9999, 0.5144, 0.6736], ["Hf", 0.3256, 0.4725, 0.6998], ["O", 0.0567, 0.0756, 0.8536], ["Hf", 0.0137, 0.8281, 0.9365], ["O", 0.4919, 0.0099, 0.9572], ["Sc", 0.8265, 0.0121, 0.7509], ["O", 0.52, 0.5198, 0.9581], ["O", 0.7216, 0.515, 0.7804], ["Sc", 0.2358, 0.727, 0.7645], ["Sc", 0.0937, 0.1612, 0.8111], ["O", 0.0888, 0.6967, 0.7331], ["O", 0.5806, 0.4842, 0.8466], ["O", 0.6617, 0.1964, 0.7801], ["Sc", 0.896, 0.0975, 0.8676], ["O", 0.9878, 0.272, 0.8389], ["O", 0.64, 0.4579, 0.7247], ["Sc", 0.6694, 0.1671, 0.6951], ["O", 0.8072, 0.1555, 0.9558], ["O", 0.3525, 0.6603, 0.6751], ["Hf", 0.5419, 0.8164, 0.7051], ["O", 0.3698, 0.9162, 0.785], ["O", 0.3223, 0.5298, 0.8964], ["Hf", 0.2377, 0.938, 0.8127], ["O", 0.3439, 0.1748, 0.9574], ["O", 0.3108, 0.3048, 0.7198], ["O", 0.0943, 0.9892, 0.9096], ["O", 0.2808, 0.3824, 0.8447], ["O", 0.7386, 0.8044, 0.8394], ["O", 0.8335, 0.187, 0.6707], ["Sc", 0.8448, 0.8328, 0.6941], ["O", 0.4655, 0.4578, 0.6719], ["O", 0.6262, 0.8185, 0.9576], ["O", 0.297, 0.2504, 0.8974]]}, "definitions": "The barrier for holes is the channel's valence edge less the insulator's, and that for electrons is the insulator's conduction edge less the channel's. By our own rule, the glass's valence edge passes over one filled level for every 20 anions, which in oxides usually puts it 0.2 to 0.7 eV under the highest, and with nitrogen can put it further. Its conduction edge passes over up to as many empty levels that are spread over fewer than ten atoms.", "run_times": ["r²SCAN and HSE06 on the channel's crystal (4 atoms): 11 s on 16 vCPUs (Intel Xeon).", "melt, quench and vibrations of the glass with PET-MAD, 6 runs (106 atoms): 2,144 to 2,496 s each on 4 vCPUs (AMD EPYC).", "r²SCAN relaxation of the glass in the DFT code, 6 runs (106 atoms): 123 to 432 s each on 16 vCPUs (AMD EPYC).", "levels of the glass in the DFT code, once with HSE06 and twice with dielectric-dependent PBE0, 6 runs (106 atoms): 331 to 593 s each on 16 vCPUs (AMD EPYC).", "melt and quench of the insulator on the channel with PET-MAD, 10 runs (283 atoms): 889 to 1,781 s each on 16 vCPUs (AMD EPYC, Intel Xeon).", "r²SCAN relaxation of the stack in the DFT code, 10 runs (373 atoms): 397 to 949 s each on 16 vCPUs (AMD EPYC, Intel Xeon)."]}